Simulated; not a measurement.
{"formula": "Sr2CaWO6", "space_group": "P2_1/c", "property": "relaxed structure and ground state", "method": {"name": "PBEsol", "program": "dft", "in_general": "The crystal is relaxed with density functional theory in a plane-wave PAW code, using PBEsol, a GGA functional, with spin. DFT starts from a learned potential's guess (PET-MAD or PET-OMat) where that lies near the starting structure, and from the starting structure too where the guess goes far. A few collinear magnetic orders are tried wherever a moment survives, and the relaxation keeps the starting symmetry unless such an order lowers it. All this is at 0 K, for perfectly ordered crystals, without zero-point energy, spin–orbit coupling, a Hubbard U or long-range dispersion forces."}, "structure": {"cell": {"a": 5.722, "b": 5.859, "c": 9.969, "beta": 125.19}, "sites": [["Sr", "4e", 0.2376, 0.0454, 0.7482], ["Ca", "2a", 0, 0, 0], ["W", "2d", 0.5, 0, 0.5], ["O", "4e", 0.1881, 0.187, 0.4586], ["O", "4e", 0.267, 0.731, 0.4498], ["O", "4e", 0.3588, 0.0295, 0.2727]], "relaxed_in": "PBEsol", "starting_structure": "a measured one from the Crystallography Open Database", "before_relaxation": {"space_group": "P2_1/c", "cell": {"a": 5.8, "b": 5.813, "c": 10.047, "beta": 125.23}, "sites": [["Sr", "4e", 0.2488, 0.0358, 0.7498], ["Ca", "2a", 0, 0, 0], ["W", "2d", 0.5, 0, 0.5], ["O", "4e", 0.181, 0.169, 0.458], ["O", "4e", 0.299, 0.717, 0.46], ["O", "4e", 0.355, 0.018, 0.276]]}}, "values": {"volume_Å3_per_atom": 13.66, "density_g_per_cm3": 6.02, "formation_energy_eV_per_atom": -2.89, "band_gap_eV": 3.16, "least_direct_gap_eV": 3.22, "magnetic_order": "none"}, "measured": ["Measured at 293 K: a = 5.800 Å, b = 5.813 Å, c = 10.047 Å and β = 125.23° (Madariaga et al., Acta Crystallographica B, 2010; COD 2104688). The relaxed volume is 1.3% smaller. In the measured cell, the relaxed fractional coordinates put every atom within 0.18 Å of its measured place."], "notes_on_the_results": {"notes": ["Relaxed Sr₂CaWO₆: space group P2_1/c, 20 atoms in the primitive cell, 13.66 Å³ per atom, 6.02 g/cm³", "Neighbours: Sr has 8 O at 2.47 to 2.91 Å [2 more O at 3.33 to 3.42 Å]. Ca has 6 O (4 at 2.28 and 2 at 2.30 Å) [CaO₆ octahedron]. W has 6 O at 1.93 Å [WO₆ octahedron]. O1 has 1 W at 1.93 Å, 1 Ca at 2.28 Å and 3 Sr (1 at 2.50, 1 at 2.76 and 1 at 2.86 Å). O2 has 1 W at 1.93 Å, 1 Ca at 2.30 Å and 3 Sr (1 at 2.51, 1 at 2.72 and 1 at 2.91 Å). O3 has 1 W at 1.93 Å, 1 Ca at 2.28 Å and 2 Sr at 2.47 and 2.56 Å. The shortest Sr–Ca distance is 3.34 Å and Sr–W 3.36 Å.", "DFT ends in this structure both from the starting structure and from a learned potential's guess.", "Formation energy: −2.890 eV per atom, from fcc Sr (space group Fm-3m), fcc Ca (space group Fm-3m), bcc W (space group Im-3m) and O₂ molecules.", "Magnetism: no moments survive from a start with parallel spins.", "Band gap (PBEsol): 3.16 eV, indirect, from a point near k = (0.03, 0.37, 0.18) to Γ. The least direct gap is 3.22 eV, at Γ. Here k is in the reciprocal axes of the conventional cell."]}, "run_times": {"this_calculation": ["PBEsol single point, 3 runs (20 atoms): from 12 s (36 k-points, spin-polarised) to 14 s (150 k-points) on 4 vCPUs (AMD EPYC), summing to 38 s.", "PBEsol relaxation, 2 runs (20 atoms): 8 s (24 k-points, 4 steps) and 18 s (36 k-points, 6 steps) on 4 vCPUs (Intel Xeon).", "PBEsol single point with band energies (20 atoms, 36 k-points, bands at 97 k-points): 11 s on 16 vCPUs (AMD EPYC).", "PBEsol single point with band energies (20 atoms, 36 k-points, bands at 42 k-points): 12 s on 4 vCPUs (AMD EPYC).", "Together these used 8.0 vCPU-minutes."]}}